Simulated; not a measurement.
{"series": "Binding of L, with a charge of −1, to give Ti(III) with 1 × L, at a net charge of +2", "what_changes": "the ligand L", "about": "These values are gathered from the members' own records, and the series may have further members that aren't given here. A pair of members is compared in the methods that have both. The methods disagree on it if two put it in opposite orders, each by more than any stated margin, and it's otherwise too close to tell if one is within that margin. Signs are counted likewise. A percentage is null where the mean size is within the margin. Agreement between methods doesn't show that they're right.", "quantities": [{"quantity": "log₁₀ K of binding, with 12 outer waters", "methods_and_checks": ["Single points in def2-TZVPD and SMD water, with any CCSD(T) in a local approximation (DLPNO) and near its basis limit, on B3LYP-D4's structures and vibrations of the lowest forms that a learned potential proposed, at 25 °C. Any CCSD(T) has ωB97M-V's outer waters. All methods share their arrangements, which scatter by about 6 kJ/mol a solute, so small differences between members may be chance. Against 553 binding constants that were measured, or follow from measured constants, ωB97M-V's values with 12 outer waters were 2.5 powers of ten off on average (50% of their mean size), with a mean error of +1.8. The other methods' average misses were: PBE0-D3(BJ) 3.3, r²SCAN-D4 2.9, CCSD(T) 2.5 (on 131). Between like-charged cases that differ only in the ion or the ligand, the 2741 changes were off by 67% of their measured mean size, and 92% of the 1754 of a power of ten or more had the right sign. Within one oxidation state, the 2708 changes were off by 67% of their measured mean size, and 92% of the 1736 of a power of ten or more had the right sign. The check of ωB97M-V, whose marks were 2 powers of ten, 50% and 85%, was missed."], "members": [{"member": "acetate, as C₂H₃O₂⁻", "note": "[Ti(H₂O)₆]³⁺ + C₂H₃O₂⁻ ⇌ [Ti(C₂H₃O₂)(H₂O)₅]²⁺ + H₂O.", "ωB97M-V": 4.3, "PBE0-D3(BJ)": 2.6, "r²SCAN-D4": 4.1}, {"member": "acetylacetonate, as C₅H₇O₂⁻", "note": "[Ti(H₂O)₆]³⁺ + C₅H₇O₂⁻ ⇌ [Ti(C₅H₇O₂)(H₂O)₄]²⁺ + 2 H₂O.", "ωB97M-V": 14.3, "PBE0-D3(BJ)": 15.8, "r²SCAN-D4": 17.0}, {"member": "chloride, as Cl⁻", "note": "[Ti(H₂O)₆]³⁺ + Cl⁻ ⇌ [TiCl(H₂O)₅]²⁺ + H₂O.", "ωB97M-V": -1.9, "PBE0-D3(BJ)": -3.2, "r²SCAN-D4": -3.0}, {"member": "fluoride, as F⁻", "note": "[Ti(H₂O)₆]³⁺ + F⁻ ⇌ [TiF(H₂O)₅]²⁺ + H₂O.", "ωB97M-V": 9.5, "PBE0-D3(BJ)": 8.5, "r²SCAN-D4": 8.5}, {"member": "glycinate, as C₂H₄NO₂⁻", "note": "[Ti(H₂O)₆]³⁺ + C₂H₄NO₂⁻ ⇌ [Ti(C₂H₅NO₂)(OH)(H₂O)₄]²⁺ + H₂O.", "ωB97M-V": 9.5, "PBE0-D3(BJ)": 9.0, "r²SCAN-D4": 9.8}, {"member": "nitrate, as NO₃⁻", "note": "[Ti(H₂O)₆]³⁺ + NO₃⁻ ⇌ [Ti(NO₃)(H₂O)₅]²⁺ + H₂O.", "ωB97M-V": 1.2, "PBE0-D3(BJ)": 0.0, "r²SCAN-D4": 3.1}, {"member": "phosphate, as H₂PO₄⁻", "note": "[Ti(H₂O)₆]³⁺ + H₂PO₄⁻ ⇌ [Ti(H₂PO₄)(H₂O)₅]²⁺ + H₂O.", "ωB97M-V": 0.7, "PBE0-D3(BJ)": 0.5, "r²SCAN-D4": -0.8}, {"member": "silicate, as H₃SiO₄⁻", "note": "[Ti(H₂O)₆]³⁺ + H₃SiO₄⁻ ⇌ [Ti(H₃SiO₄)(H₂O)₅]²⁺ + H₂O.", "ωB97M-V": 10.0, "PBE0-D3(BJ)": 8.5, "r²SCAN-D4": 7.9}], "agreement": {"margin": 0.5, "all methods": {"on_each_member's_sign": {"agree": 6, "disagree": 1, "too_close_to_tell": 1}, "on_each_pair's_order": {"agree": 24, "disagree": 0, "too_close_to_tell": 4}}, "PBE0-D3(BJ) against ωB97M-V": {"on_each_member's_sign": {"agree": 6, "disagree": 0, "too_close_to_tell": 2}, "on_each_pair's_order": {"agree": 24, "disagree": 0, "too_close_to_tell": 4}, "mean_difference": -0.738, "mean_absolute_difference_as_percent_of_the_mean_size": 17.3, "mean_absolute_difference_in_changes_between_members_as_percent_of_their_mean_size": 16.6}, "r²SCAN-D4 against ωB97M-V": {"on_each_member's_sign": {"agree": 7, "disagree": 1}, "on_each_pair's_order": {"agree": 24, "disagree": 0, "too_close_to_tell": 4}, "mean_difference": -0.125, "mean_absolute_difference_as_percent_of_the_mean_size": 21.0, "mean_absolute_difference_in_changes_between_members_as_percent_of_their_mean_size": 29.3}}}, {"quantity": "log₁₀ K of binding, with no outer waters", "methods_and_checks": ["Single points in def2-TZVPD and SMD water, with any CCSD(T) in a local approximation (DLPNO) and near its basis limit, on B3LYP-D4's structures and vibrations of the lowest forms that a learned potential proposed, at 25 °C. Each species' form was chosen by ωB97M-V, allowing for outer waters, and so needn't be its lowest without them, or in another method. Against 553 binding constants that were measured, or follow from measured constants, ωB97M-V's values with no outer waters were 9.3 powers of ten off on average (185% of their mean size), with a mean error of +9.3. The other methods' average misses were: PBE0-D3(BJ) 10.0, r²SCAN-D4 10.1, LC-ωPBE-D3(BJ) 10.4, CCSD(T) 9.1 (on 188). Between like-charged cases that differ only in the ion or the ligand, the 2741 changes were off by 121% of their measured mean size, and 93% of the 1754 of a power of ten or more had the right sign. Within one oxidation state, the 2708 changes were off by 120% of their measured mean size, and 93% of the 1736 of a power of ten or more had the right sign. The check of ωB97M-V, whose marks were 2 powers of ten, 50% and 85%, was missed."], "members": [{"member": "acetate, as C₂H₃O₂⁻", "note": "[Ti(H₂O)₆]³⁺ + C₂H₃O₂⁻ ⇌ [Ti(C₂H₃O₂)(H₂O)₅]²⁺ + H₂O.", "ωB97M-V": 14.6, "PBE0-D3(BJ)": 14.2, "r²SCAN-D4": 16.2, "LC-ωPBE-D3(BJ)": 13.8}, {"member": "acetylacetonate, as C₅H₇O₂⁻", "note": "[Ti(H₂O)₆]³⁺ + C₅H₇O₂⁻ ⇌ [Ti(C₅H₇O₂)(H₂O)₄]²⁺ + 2 H₂O.", "ωB97M-V": 25.3, "PBE0-D3(BJ)": 26.5, "r²SCAN-D4": 28.2, "LC-ωPBE-D3(BJ)": 25.8}, {"member": "chloride, as Cl⁻", "note": "[Ti(H₂O)₆]³⁺ + Cl⁻ ⇌ [TiCl(H₂O)₅]²⁺ + H₂O.", "ωB97M-V": 11.1, "PBE0-D3(BJ)": 12.3, "r²SCAN-D4": 12.7, "LC-ωPBE-D3(BJ)": 11.6}, {"member": "fluoride, as F⁻", "note": "[Ti(H₂O)₆]³⁺ + F⁻ ⇌ [TiF(H₂O)₅]²⁺ + H₂O.", "ωB97M-V": 28.0, "PBE0-D3(BJ)": 28.3, "r²SCAN-D4": 29.8, "LC-ωPBE-D3(BJ)": 27.3}, {"member": "glycinate, as C₂H₄NO₂⁻", "note": "[Ti(H₂O)₆]³⁺ + C₂H₄NO₂⁻ ⇌ [Ti(C₂H₅NO₂)(OH)(H₂O)₄]²⁺ + H₂O.", "ωB97M-V": 22.0, "PBE0-D3(BJ)": 23.2, "r²SCAN-D4": 24.5, "LC-ωPBE-D3(BJ)": 22.5}, {"member": "nitrate, as NO₃⁻", "note": "[Ti(H₂O)₆]³⁺ + NO₃⁻ ⇌ [Ti(NO₃)(H₂O)₅]²⁺ + H₂O.", "ωB97M-V": 5.6, "PBE0-D3(BJ)": 5.3, "r²SCAN-D4": 8.2, "LC-ωPBE-D3(BJ)": 4.6}, {"member": "phosphate, as H₂PO₄⁻", "note": "[Ti(H₂O)₆]³⁺ + H₂PO₄⁻ ⇌ [Ti(H₂PO₄)(H₂O)₅]²⁺ + H₂O.", "ωB97M-V": 9.9, "PBE0-D3(BJ)": 10.7, "r²SCAN-D4": 10.6, "LC-ωPBE-D3(BJ)": 10.0}, {"member": "silicate, as H₃SiO₄⁻", "note": "[Ti(H₂O)₆]³⁺ + H₃SiO₄⁻ ⇌ [Ti(H₃SiO₄)(H₂O)₅]²⁺ + H₂O.", "ωB97M-V": 22.5, "PBE0-D3(BJ)": 23.6, "r²SCAN-D4": 23.9, "LC-ωPBE-D3(BJ)": 23.0}], "agreement": {"margin": 0.5, "all methods": {"on_each_member's_sign": {"agree": 8, "disagree": 0}, "on_each_pair's_order": {"agree": 27, "disagree": 0, "too_close_to_tell": 1}}, "PBE0-D3(BJ) against ωB97M-V": {"on_each_member's_sign": {"agree": 8, "disagree": 0}, "on_each_pair's_order": {"agree": 27, "disagree": 0, "too_close_to_tell": 1}, "mean_difference": 0.638, "mean_absolute_difference_as_percent_of_the_mean_size": 4.7, "mean_absolute_difference_in_changes_between_members_as_percent_of_their_mean_size": 7.9}, "r²SCAN-D4 against ωB97M-V": {"on_each_member's_sign": {"agree": 8, "disagree": 0}, "on_each_pair's_order": {"agree": 27, "disagree": 0, "too_close_to_tell": 1}, "mean_difference": 1.89, "mean_absolute_difference_as_percent_of_the_mean_size": 10.9, "mean_absolute_difference_in_changes_between_members_as_percent_of_their_mean_size": 8.8}, "LC-ωPBE-D3(BJ) against ωB97M-V": {"on_each_member's_sign": {"agree": 8, "disagree": 0}, "on_each_pair's_order": {"agree": 27, "disagree": 0, "too_close_to_tell": 1}, "mean_difference": -0.05, "mean_absolute_difference_as_percent_of_the_mean_size": 3.3, "mean_absolute_difference_in_changes_between_members_as_percent_of_their_mean_size": 7.6}}}, {"quantity": "the product's shortest bond from the centre to that ligand, in Å", "methods_and_checks": ["B3LYP-D4 in C-PCM water, with no outer waters. Each species' form was chosen by ωB97M-V, allowing for outer waters, and so needn't be its lowest without them, or in another method."], "members": [{"member": "acetate, as C₂H₃O₂⁻", "note": "In [Ti(C₂H₃O₂)(H₂O)₅]²⁺.", "B3LYP-D4": 2.128}, {"member": "acetylacetonate, as C₅H₇O₂⁻", "note": "In [Ti(C₅H₇O₂)(H₂O)₄]²⁺.", "B3LYP-D4": 1.941}, {"member": "chloride, as Cl⁻", "note": "In [TiCl(H₂O)₅]²⁺.", "B3LYP-D4": 2.303}, {"member": "fluoride, as F⁻", "note": "In [TiF(H₂O)₅]²⁺.", "B3LYP-D4": 1.812}, {"member": "glycinate, as C₂H₄NO₂⁻", "note": "In [Ti(C₂H₅NO₂)(OH)(H₂O)₄]²⁺.", "B3LYP-D4": 2.068}, {"member": "nitrate, as NO₃⁻", "note": "In [Ti(NO₃)(H₂O)₅]²⁺.", "B3LYP-D4": 2.172}, {"member": "phosphate, as H₂PO₄⁻", "note": "In [Ti(H₂PO₄)(H₂O)₅]²⁺.", "B3LYP-D4": 1.906}, {"member": "silicate, as H₃SiO₄⁻", "note": "In [Ti(H₃SiO₄)(H₂O)₅]²⁺.", "B3LYP-D4": 1.848}]}]}